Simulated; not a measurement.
{"formula": "Ba2WO3F4", "space_group": "Cc", "property": "point defect", "of": {"defect": "Cl on O's site", "site": ["O", "4a", 0.0583, 0.4077, 0.1783]}, "method": {"name": "HSE06 supercell at one k-point, with the atoms held where r²SCAN left them after a search in PBEsol, and corrected for its size", "program": "VASP 6.6.1, with our DFT code for the band gap and the permittivities, and pydefect 0.10.1 for the correction"}, "notes": ["Only the nearest neighbours are listed, so longer bonds may be left out.", "The remaining notes are on the crystal's structure and ground state.", "In a wide-gap oxide of Ti, V, Nb, Ta, Mo or W, the gap in r²SCAN is typically 0 to 15% below the measured edge of absorption, by our tests.", "With spin–orbit coupling a gap in r²SCAN is usually too narrow, so it needn't be nearer the real one than the gap without."], "caution": "Some of these results are doubtful; see the notes after them.", "structure": {"cell": {"a": 11.481, "b": 9.438, "c": 7.186, "beta": 126.06}, "sites": [["Ba", "4a", 0, 0.1181, 0], ["Ba", "4a", 0.2076, 0.3246, 0.6716], ["W", "4a", 0.3827, 0.031, 0.5483], ["O", "4a", 0.0583, 0.4077, 0.1783], ["O", "4a", 0.2833, 0.1835, 0.3929], ["O", "4a", 0.3674, 0.0607, 0.7919], ["F", "4a", 0.0022, 0.1507, 0.3785], ["F", "4a", 0.1886, 0.0834, 0.893], ["F", "4a", 0.32, 0.4628, 0.0567], ["F", "4a", 0.4619, 0.1664, 0.1905]], "relaxed_in": "r²SCAN", "starting_structure": "a calculated one from the Materials Project"}, "values": {"host_band_gap_eV": 5.29, "stable_charges": [1, 0, -1], "transition_levels": [{"charges": "+1/0", "above_valence_band_eV": 3.6, "below_conduction_band_eV": 1.7}, {"charges": "0/-1", "above_valence_band_eV": 5.06, "below_conduction_band_eV": 0.23}]}, "ground_state": {"method": "r²SCAN", "program": "our DFT code", "energy_above_hull_meV_per_atom": 0, "magnetic_order": "none"}, "notes_on_the_results": {"notes": ["Charges from +1 to −1 were calculated, in a supercell of 80 atoms whose images lie 11.5 Å apart. There, at one mean-value k-point, away from Γ, VASP relaxed eleven defect structures with PBEsol, and then, with r²SCAN, the best at each charge that the defect held. A relaxation stops, often at its first step in the second functional, once it is predicted to gain under 4 meV more in the first or 8 meV in the second, and that gain is counted. One that runs out of steps may have up to 50 meV left. The size correction (after Kumagai and Oba) uses a static permittivity of 10.4 to 19.5 by axis. Of three sites it is on the one that is lowest at a charge of +1, by 0.15 and 1.11 eV in PBEsol. Its other charges were started only there, and on another site its levels may differ.", "VASP then ran HSE06 on three of the defect's structures and on the perfect cell, with the atoms held. Those are the states that were stable in r²SCAN or might become so, and the hybrid hasn't tested any other charge. The valence-band top is the perfect cell's highest level, moved by r²SCAN's step from its k-point to the true top, and the gap of 5.3 eV is HSE06's by our DFT code. These values leave out spin–orbit coupling, which narrows the ground state's gap by 0.11 eV.", "As the Fermi level rises through the gap, the defect's charge goes from +1 to 0, then −1. (+1/0) lies 3.60 eV above the valence-band top and 1.70 eV below the conduction-band bottom. (0/−1) lies 5.06 eV above the valence-band top and 0.23 eV below the conduction-band bottom.", "Counting from the valence-band top, the study from r²SCAN's energies, in the same gap, has (+1/0) at 3.75 eV; (0/−1) at 4.91 eV.", "At a charge of +1, it has 1 W at 2.31 Å, 1 O at 2.79 Å, 1 F at 2.81 Å and 3 Ba at 3.07 to 3.19 Å, where O had 1 W at 1.75 Å, 1 F at 2.88 Å, 3 Ba at 2.92 to 3.07 Å and 1 O at 2.97 Å, and lies 0.4 Å off the site. At a charge of 0, with one unpaired electron and 78% of the atoms' spin on one W, it has 1 W at 2.34 Å, 1 O at 2.78 Å, 1 F at 2.82 Å and 3 Ba at 3.05 to 3.15 Å, where O had 1 W at 1.75 Å, 1 F at 2.88 Å, 3 Ba at 2.92 to 3.07 Å and 1 O at 2.97 Å, and lies 0.4 Å off the site. At a charge of −1, it has 1 W at 2.36 Å, 1 O at 2.77 Å, 1 F at 2.82 Å and 3 Ba at 3.03 to 3.10 Å, where O had 1 W at 1.75 Å, 1 F at 2.88 Å and 3 Ba at 2.92 to 3.07 Å, and lies 0.4 Å off the site.", "At a charge of −1, HSE06 leaves a force of 0.9 eV/Å, net of any in the perfect cell, on an atom, so that state might gain up to some tenths of an eV by relaxing.", "In the study in r²SCAN, the last electron at a charge of −1 is bound hardly more deeply, if at all, than one that traps itself in the perfect crystal, which gains 0.74 eV with its self-interaction avoided. So it may belong or pass to the host, and that charge may not be stable. In such a compound of W, HSE06's gap may be too wide as well as too narrow, and the levels' depths err with it."], "on_the_method": {"known_error": "Twenty donors' levels were 0.13 eV from measured ones on average, but the eight deeper than 0.1 eV were 0.3 off and the worst 1.2."}}, "run_times": {"this_property": ["Our DFT code, r²SCAN single point (20 atoms, 32 k-points): 19 s on 4 vCPUs (Intel Xeon).", "Our DFT code, HSE06 single point with band energies (20 atoms, 18 k-points, bands at 2 k-points): 53 s on 16 vCPUs (AMD EPYC).", "Our DFT code, r²SCAN single point with band energies (20 atoms, 60 k-points, bands at 4 k-points): 28 s on 4 vCPUs (Intel Xeon).", "Our DFT code, r²SCAN DFPT Γ-point phonons, permittivity and Born charges with their ground state (20 atoms, 32 k-points, further k-points of its own for the field's response): 57 s on 16 vCPUs (AMD EPYC).", "pydefect, finite-size charge corrections, 13 runs: 1 to 2 s each on 4 vCPUs, summing to 20 s.", "Its runs, timed or not, include those on the perfect crystal, and the semilocal search for the defect's structures."]}}